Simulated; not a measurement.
{"material": "amorphous Al₂Ca₂O₅ on 4H-SiC", "family": "amorphous insulators on GaN and silicon carbide", "design": {"channel": "4H-SiC", "host": "Ca", "guest": "Al", "share": 0.5, "nitrogen": 0}, "what": "one cell of amorphous Al₂Ca₂O₅", "formula": "Al26Ca26O65", "method": "Quenched from the melt with the learned potential PET-MAD, which also gave the vibrations, and relaxed with its cell in r²SCAN (our DFT code). The gap with vibrations is from one snapshot, so its difference from the gap at rest is noisy. A gap is at Γ. It passes over one filled level for every 20 anions, and up to as many empty ones that are spread over fewer than ten atoms. Our DFT code is version 0.2.0, and VASP is version 6.6.1, in our patched build r10. PET-MAD gives forces in two ways, as the gradient of its energy and by a quicker direct prediction, which needn't agree with it. This cell was quenched with the gradient, and the glasses in the method's own check against measurements with the direct forces. The optical permittivity is from r²SCAN in VASP.", "check_against_measurements": {"summary": "Barriers for holes were compared with 18 photoemission values from three groups, mostly of simple oxides on GaN. A change of insulator within one group's values was 0.63 eV off, against 1.03 eV for predicting no change, but among the metal oxides alone it was hardly better than predicting no change. Barriers for electrons failed the same check (1.6 eV off, no better than no change), and oxynitrides, the interface's own dipole and the other properties are unchecked.", "properties": {"barrier for holes": {"bar": "missed, with an error in a change of 0.63 eV, where 0.5 was allowed and predicting no change gives 1.03", "least_change_taken_as_resolved": "0.65 eV"}}, "failed": {"barrier for electrons": "an error in a change of 1.63 eV, against a bar of 0.50 and 1.60 for predicting no change"}}, "known_limit": "Against 12 measured cases on GaN and SiC, ten of this method's conduction edges were within about 0.8 eV, as often high as low. MgO's was about 3 eV too low, and that of an oxide of Al and Ti 1.5 eV too high. So a change in the barrier for electrons between insulators was no better than predicting none.", "caveats": ["By our own rule, a cell is partly crystallised if its cations' strongest Bragg peak is over half a perfect crystal's. Glassy ones have 0.15 to 0.4 of it, and some lie between.", "The hybrid's gaps of these glasses can miss those of real films by about 2 eV either way. Silica's is 9.9 eV against a measured 8.9 (Afanas'ev and Stesmans, 2000), and MgO's barriers on GaN are 2.3 eV for holes and 0.1 for electrons, against a measured 1.2 and 2.8 (Supardan and colleagues, 2019)."], "quench_ps": 13.8, "partly_crystallised": false, "density_g_cm3": 2.787, "optical_permittivity_zz": 2.797, "gap_ev": {"r2scan": 3.704, "hse06": 4.691, "dielectric_dependent_pbe0": 6.392, "dielectric_dependent_pbe0_with_vibrations": 6.115}, "cations": {"Al": {"anions_around": 4.038, "median_bond_angstrom": 1.763}, "Ca": {"anions_around": 5.346, "median_bond_angstrom": 2.363}}, "largest_force_left_ev_angstrom": 0.038, "structure_from_learned_potential": {"lattice_angstrom": [[11.865, 0.0, 0.0], [0.0, 11.865, 0.0], [0.0, 0.0, 11.865]], "sites_fractional": [["O", 0.5001, 0.2313, 0.7322], ["Al", 0.3209, 0.2579, 0.9964], ["O", 0.065, 0.2285, 0.9291], ["O", 0.2549, 0.6204, 0.6428], ["Al", 0.7799, 0.796, 0.9773], ["O", 0.2424, 0.1658, 0.0759], ["Al", 0.5433, 0.3673, 0.6959], ["Ca", 0.1812, 0.6476, 0.4686], ["O", 0.2835, 0.2473, 0.8503], ["Al", 0.645, 0.857, 0.3758], ["Ca", 0.4475, 0.5214, 0.4289], ["O", 0.7303, 0.8208, 0.2598], ["O", 0.0791, 0.4444, 0.0617], ["Ca", 0.9228, 0.5481, 0.0913], ["O", 0.7706, 0.1848, 0.3098], ["O", 0.4329, 0.7099, 0.789], ["O", 0.2844, 0.8531, 0.684], ["O", 0.9261, 0.3035, 0.7796], ["Ca", 0.2919, 0.9731, 0.0945], ["Al", 0.1822, 0.168, 0.5477], ["O", 0.1064, 0.25, 0.4481], ["O", 0.5508, 0.6384, 0.1217], ["O", 0.8148, 0.9342, 0.0164], ["O", 0.6424, 0.6645, 0.6827], ["O", 0.3214, 0.395, 0.0403], ["Al", 0.9405, 0.6989, 0.754], ["Ca", 0.7433, 0.8569, 0.6875], ["Ca", 0.0834, 0.859, 0.6277], ["Al", 0.5421, 0.6067, 0.779], ["Al", 0.0955, 0.1543, 0.0587], ["O", 0.3065, 0.3797, 0.4704], ["Ca", 0.9785, 0.1193, 0.7301], ["O", 0.1738, 0.4376, 0.8406], ["Al", 0.0422, 0.9422, 0.1849], ["Ca", 0.6683, 0.6216, 0.2785], ["O", 0.452, 0.1978, 0.9641], ["O", 0.9101, 0.773, 0.6271], ["Al", 0.2026, 0.472, 0.9881], ["O", 0.3512, 0.8179, 0.1919], ["Ca", 0.9867, 0.4069, 0.6326], ["O", 0.8486, 0.1663, 0.9799], ["O", 0.4801, 0.9833, 0.0504], ["O", 0.1071, 0.991, 0.7734], ["Ca", 0.7942, 0.2731, 0.1405], ["O", 0.8529, 0.3967, 0.9944], ["Ca", 0.8148, 0.6196, 0.5492], ["O", 0.9313, 0.9867, 0.2711], ["Al", 0.7859, 0.0461, 0.9203], ["O", 0.4659, 0.4825, 0.7463], ["Al", 0.417, 0.2689, 0.4885], ["Al", 0.3793, 0.7828, 0.3357], ["O", 0.244, 0.8744, 0.9291], ["O", 0.3207, 0.8841, 0.4284], ["O", 0.0937, 0.8098, 0.4334], ["O", 0.8666, 0.4312, 0.4924], ["Ca", 0.3947, 0.5418, 0.1537], ["Al", 0.1457, 0.2913, 0.8183], ["O", 0.8766, 0.6169, 0.3531], ["O", 0.3125, 0.6449, 0.3314], ["O", 0.5116, 0.4494, 0.2679], ["O", 0.3312, 0.1627, 0.5461], ["O", 0.366, 0.0333, 0.7907], ["Al", 0.0682, 0.3642, 0.1844], ["Ca", 0.6626, 0.1247, 0.7067], ["O", 0.0257, 0.7963, 0.1543], ["O", 0.0691, 0.0114, 0.0571], ["O", 0.6223, 0.5587, 0.8933], ["Ca", 0.2417, 0.6956, 0.86], ["Ca", 0.9172, 0.7967, 0.3285], ["O", 0.4475, 0.7059, 0.5441], ["Al", 0.5558, 0.1047, 0.0187], ["Al", 0.4062, 0.1693, 0.8196], ["Al", 0.6569, 0.1389, 0.4012], ["O", 0.2422, 0.6088, 0.0258], ["O", 0.1352, 0.0286, 0.515], ["O", 0.5271, 0.7747, 0.337], ["Ca", 0.5095, 0.9022, 0.855], ["O", 0.6907, 0.7967, 0.5025], ["O", 0.191, 0.3816, 0.2594], ["Al", 0.1802, 0.9299, 0.4047], ["Ca", 0.4137, 0.9809, 0.5825], ["Al", 0.2461, 0.9464, 0.8], ["Ca", 0.2979, 0.4438, 0.6785], ["O", 0.019, 0.2246, 0.1645], ["O", 0.5007, 0.3713, 0.5538], ["O", 0.6297, 0.0004, 0.3616], ["Ca", 0.7577, 0.0078, 0.202], ["O", 0.5752, 0.9531, 0.6831], ["O", 0.6342, 0.5725, 0.4642], ["O", 0.7072, 0.1725, 0.5336], ["O", 0.1657, 0.9687, 0.2627], ["O", 0.6256, 0.1753, 0.1261], ["O", 0.9426, 0.4194, 0.2473], ["O", 0.0736, 0.7408, 0.7968], ["Al", 0.9417, 0.4874, 0.3794], ["Al", 0.1747, 0.374, 0.4025], ["Al", 0.637, 0.6453, 0.0071], ["Ca", 0.0287, 0.8808, 0.9224], ["O", 0.6396, 0.0664, 0.9036], ["O", 0.9084, 0.5594, 0.7178], ["O", 0.6871, 0.373, 0.6964], ["O", 0.8557, 0.7691, 0.8554], ["O", 0.5178, 0.2111, 0.3918], ["O", 0.1324, 0.2469, 0.6748], ["O", 0.8274, 0.0235, 0.7791], ["Al", 0.5928, 0.6913, 0.5443], ["Al", 0.9199, 0.2839, 0.925], ["O", 0.6305, 0.7898, 0.9601], ["Ca", 0.7794, 0.4673, 0.8232], ["Al", 0.3587, 0.7248, 0.6581], ["Ca", 0.6934, 0.3627, 0.5046], ["Ca", 0.4908, 0.2766, 0.2193], ["Ca", 0.9611, 0.1569, 0.3484], ["Ca", 0.1947, 0.7172, 0.1743], ["Ca", 0.5345, 0.8289, 0.142], ["O", 0.0815, 0.4869, 0.4449], ["O", 0.7795, 0.6635, 0.0542]]}, "structure_after_r2scan": {"lattice_angstrom": [[11.799, 0.025, -0.142], [0.025, 11.827, -0.186], [-0.142, -0.186, 11.889]], "sites_fractional": [["O", 0.4918, 0.2378, 0.7351], ["Al", 0.3129, 0.2546, 0.9987], ["O", 0.0724, 0.2319, 0.9462], ["O", 0.2532, 0.6155, 0.6445], ["Al", 0.7817, 0.8001, 0.9725], ["O", 0.2476, 0.1614, 0.0851], ["Al", 0.5461, 0.3677, 0.6966], ["Ca", 0.1878, 0.644, 0.4655], ["O", 0.2719, 0.2449, 0.8526], ["Al", 0.6463, 0.8557, 0.3744], ["Ca", 0.4488, 0.5154, 0.433], ["O", 0.7294, 0.8178, 0.2582], ["O", 0.0807, 0.4543, 0.0717], ["Ca", 0.9231, 0.5557, 0.1047], ["O", 0.7698, 0.1854, 0.3126], ["O", 0.4324, 0.7137, 0.7907], ["O", 0.2799, 0.8512, 0.6811], ["O", 0.9604, 0.3051, 0.7887], ["Ca", 0.2941, 0.9697, 0.096], ["Al", 0.1838, 0.1667, 0.5456], ["O", 0.1082, 0.2462, 0.4445], ["O", 0.559, 0.6364, 0.1192], ["O", 0.8164, 0.94, 0.0135], ["O", 0.6415, 0.6728, 0.6833], ["O", 0.3173, 0.3938, 0.0437], ["Al", 0.9387, 0.7028, 0.7515], ["Ca", 0.7429, 0.8606, 0.6867], ["Ca", 0.0822, 0.855, 0.6235], ["Al", 0.5435, 0.612, 0.7758], ["Al", 0.0995, 0.1502, 0.0673], ["O", 0.3089, 0.3767, 0.476], ["Ca", 0.9749, 0.118, 0.7105], ["O", 0.1682, 0.4393, 0.8434], ["Al", 0.0381, 0.9346, 0.1836], ["Ca", 0.6609, 0.6132, 0.2845], ["O", 0.4468, 0.1971, 0.9643], ["O", 0.9091, 0.7728, 0.6238], ["Al", 0.2, 0.4743, 0.9905], ["O", 0.3547, 0.8137, 0.1897], ["Ca", 0.9954, 0.4167, 0.6355], ["O", 0.8482, 0.1725, 0.9779], ["O", 0.4828, 0.9829, 0.0511], ["O", 0.1038, 0.9951, 0.7673], ["Ca", 0.7942, 0.2748, 0.1408], ["O", 0.8568, 0.4002, 0.9971], ["Ca", 0.8114, 0.6193, 0.5483], ["O", 0.9303, 0.9842, 0.2709], ["Al", 0.7852, 0.0509, 0.9187], ["O", 0.4679, 0.4878, 0.7363], ["Al", 0.4192, 0.264, 0.4872], ["Al", 0.3802, 0.7804, 0.3336], ["O", 0.2452, 0.8815, 0.9243], ["O", 0.3208, 0.8818, 0.4273], ["O", 0.0944, 0.8046, 0.4319], ["O", 0.8693, 0.4309, 0.4957], ["Ca", 0.399, 0.5461, 0.1514], ["Al", 0.1289, 0.2922, 0.8189], ["O", 0.8729, 0.613, 0.3544], ["O", 0.3137, 0.6428, 0.3264], ["O", 0.5175, 0.454, 0.268], ["O", 0.3336, 0.1581, 0.5412], ["O", 0.3642, 0.0352, 0.7841], ["Al", 0.069, 0.3661, 0.1864], ["Ca", 0.6553, 0.1254, 0.7073], ["O", 0.0183, 0.7871, 0.1563], ["O", 0.0685, 0.0073, 0.0611], ["O", 0.623, 0.5602, 0.8889], ["Ca", 0.2404, 0.6976, 0.8609], ["Ca", 0.9154, 0.7937, 0.3292], ["O", 0.4426, 0.7052, 0.545], ["Al", 0.5538, 0.1055, 0.0173], ["Al", 0.3982, 0.1737, 0.8186], ["Al", 0.6549, 0.1374, 0.3984], ["O", 0.2457, 0.6117, 0.0242], ["O", 0.1325, 0.0267, 0.5136], ["O", 0.5283, 0.7694, 0.3389], ["Ca", 0.5075, 0.9034, 0.8545], ["O", 0.69, 0.7983, 0.5022], ["O", 0.1922, 0.3809, 0.2645], ["Al", 0.1785, 0.9255, 0.4043], ["Ca", 0.4088, 0.9767, 0.5844], ["Al", 0.2441, 0.9496, 0.7962], ["Ca", 0.2941, 0.4379, 0.6857], ["O", 0.02, 0.2246, 0.1684], ["O", 0.5107, 0.3636, 0.5518], ["O", 0.6287, 0.9982, 0.3548], ["Ca", 0.7555, 0.0067, 0.2012], ["O", 0.5723, 0.9518, 0.6826], ["O", 0.6322, 0.5725, 0.4689], ["O", 0.7049, 0.166, 0.5347], ["O", 0.1652, 0.9563, 0.2615], ["O", 0.6271, 0.1776, 0.1249], ["O", 0.9417, 0.417, 0.2497], ["O", 0.0729, 0.7459, 0.7945], ["Al", 0.9412, 0.4849, 0.383], ["Al", 0.176, 0.3704, 0.4056], ["Al", 0.6415, 0.6476, 0.0045], ["Ca", 0.0239, 0.8939, 0.9101], ["O", 0.6372, 0.0667, 0.9019], ["O", 0.9055, 0.5619, 0.7187], ["O", 0.6919, 0.3653, 0.7056], ["O", 0.853, 0.7798, 0.8476], ["O", 0.5156, 0.209, 0.3846], ["O", 0.1349, 0.247, 0.6698], ["O", 0.8281, 0.03, 0.7779], ["Al", 0.5897, 0.6962, 0.5446], ["Al", 0.9282, 0.2857, 0.9327], ["O", 0.6305, 0.792, 0.9614], ["Ca", 0.7837, 0.4736, 0.8306], ["Al", 0.3559, 0.7222, 0.6598], ["Ca", 0.6999, 0.3559, 0.5113], ["Ca", 0.4905, 0.2792, 0.2153], ["Ca", 0.9626, 0.158, 0.3433], ["Ca", 0.193, 0.7168, 0.1744], ["Ca", 0.5372, 0.8282, 0.143], ["O", 0.0826, 0.4847, 0.4496], ["O", 0.7881, 0.6659, 0.0397]]}, "run_times": ["r²SCAN and HSE06 on the channel's crystal in our DFT code (8 atoms): 8 s on 16 vCPUs (Intel Xeon).", "melt and quench of the insulator on the channel with PET-MAD, 10 runs (288 atoms): 717 to 1,830 s each on 16 vCPUs (AMD EPYC, Intel Xeon).", "r²SCAN relaxation of the stack in our DFT code, 10 runs (384 atoms): 203 to 526 s each on 16 vCPUs (AMD EPYC, Intel Xeon).", "melt, quench and vibrations of the glass with PET-MAD, on its energy's gradient, 6 runs (117 atoms): 3,481 to 6,362 s each on 4 vCPUs (AMD EPYC).", "r²SCAN relaxation of the glass in our DFT code, 6 runs (117 atoms): 161 to 256 s each on 16 vCPUs (AMD EPYC, Intel Xeon).", "levels of the glass in our DFT code, once with HSE06 and twice with dielectric-dependent PBE0, 6 runs (117 atoms): 196 to 390 s each on 16 vCPUs (AMD EPYC, Intel Xeon)."]}